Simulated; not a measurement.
{"series": "Capture at the (+2/+1) level of interstitials in β-Ga₂O₃", "what_changes": "the atom that is put in", "about": "These values are gathered from the members' own records, and the series may have further members that aren't given here. A pair of members is compared in the methods that have both. The methods disagree on it if two put it in opposite orders, each by more than any stated margin, and it's otherwise too close to tell if one is within that margin. Signs are counted likewise. A percentage is null where the mean size is within the margin. Agreement between methods doesn't show that they're right.", "quantities": [{"quantity": "the level above the valence band, in eV", "methods_and_checks": ["DFT, in supercells of 120 to 224 sites, with the screened hybrid HSE06, r²SCAN with 1/ε∞ of exact exchange (DD-r²SCAN), the middle-range hybrid HISS and plain r²SCAN. Each has its own band edges and its own curves, along the line between the two charges' minima. A small v is a vacancy. HSE06's levels passed their lab check, missing 55 measured ones, mostly in Si, Ge and GaN, by 0.13 eV on average (10% of the gap), while HISS's and r²SCAN's failed it. HSE06's differences within a host missed by 0.14 eV, nearly their own mean size, its only three in oxides were about 0.4 eV too shallow, and no gate oxide or silicon nitride was checked."], "members": [{"member": "C_i", "note": "+1 is never the stable charge.", "HSE06": 3.77, "DD-r²SCAN": 4.4, "HISS": 4.4, "r²SCAN": 2.8}, {"member": "Ga_i", "note": "+2 is never the stable charge.", "HSE06": 3.52, "DD-r²SCAN": 4.34, "HISS": 4.24, "r²SCAN": 2.63}], "agreement": {"margin": 0.03, "all methods": {"on_each_member's_sign": {"agree": 2, "disagree": 0}, "on_each_pair's_order": {"agree": 1, "disagree": 0}}, "DD-r²SCAN against HSE06": {"on_each_member's_sign": {"agree": 2, "disagree": 0}, "on_each_pair's_order": {"agree": 1, "disagree": 0}, "mean_difference": 0.725, "mean_absolute_difference_as_percent_of_the_mean_size": 19.9, "mean_absolute_difference_in_changes_between_members_as_percent_of_their_mean_size": 76.0}, "HISS against HSE06": {"on_each_member's_sign": {"agree": 2, "disagree": 0}, "on_each_pair's_order": {"agree": 1, "disagree": 0}, "mean_difference": 0.675, "mean_absolute_difference_as_percent_of_the_mean_size": 18.5, "mean_absolute_difference_in_changes_between_members_as_percent_of_their_mean_size": 36.0}, "r²SCAN against HSE06": {"on_each_member's_sign": {"agree": 2, "disagree": 0}, "on_each_pair's_order": {"agree": 1, "disagree": 0}, "mean_difference": -0.93, "mean_absolute_difference_as_percent_of_the_mean_size": 25.5, "mean_absolute_difference_in_changes_between_members_as_percent_of_their_mean_size": 32.0}}}, {"quantity": "the mean of the two charges' relaxation energies, in eV", "methods_and_checks": ["DFT, in supercells of 120 to 224 sites, with the screened hybrid HSE06, r²SCAN with 1/ε∞ of exact exchange (DD-r²SCAN), the middle-range hybrid HISS and plain r²SCAN. Each has its own band edges and its own curves, along the line between the two charges' minima. A small v is a vacancy. These missed their lab check: 20 in HSE06, mostly in GaN, were too large by 0.17 eV on average (53% of their mean), as an offset and not a factor, though changes within a host were good to 28%."], "members": [{"member": "C_i", "note": "+1 is never the stable charge. HSE06's, DD-r²SCAN's, HISS's and r²SCAN's rest on an extended curve.", "HSE06": 1.48, "DD-r²SCAN": 1.53, "HISS": 1.54, "r²SCAN": 1.3}, {"member": "Ga_i", "note": "+2 is never the stable charge. HSE06's and r²SCAN's rest on an extended curve.", "HSE06": 1.12, "DD-r²SCAN": 1.25, "HISS": 1.38, "r²SCAN": 0.91}], "agreement": {"margin": 0.03, "all methods": {"on_each_member's_sign": {"agree": 2, "disagree": 0}, "on_each_pair's_order": {"agree": 1, "disagree": 0}}, "DD-r²SCAN against HSE06": {"on_each_member's_sign": {"agree": 2, "disagree": 0}, "on_each_pair's_order": {"agree": 1, "disagree": 0}, "mean_difference": 0.09, "mean_absolute_difference_as_percent_of_the_mean_size": 6.9, "mean_absolute_difference_in_changes_between_members_as_percent_of_their_mean_size": 22.2}, "HISS against HSE06": {"on_each_member's_sign": {"agree": 2, "disagree": 0}, "on_each_pair's_order": {"agree": 1, "disagree": 0}, "mean_difference": 0.16, "mean_absolute_difference_as_percent_of_the_mean_size": 12.3, "mean_absolute_difference_in_changes_between_members_as_percent_of_their_mean_size": 55.6}, "r²SCAN against HSE06": {"on_each_member's_sign": {"agree": 2, "disagree": 0}, "on_each_pair's_order": {"agree": 1, "disagree": 0}, "mean_difference": -0.195, "mean_absolute_difference_as_percent_of_the_mean_size": 15.0, "mean_absolute_difference_in_changes_between_members_as_percent_of_their_mean_size": 8.3}}}, {"quantity": "the classical barrier to capturing an electron, in eV, where the level is in the gap and the curves give one under 2.5", "methods_and_checks": ["DFT, in supercells of 120 to 224 sites, with the screened hybrid HSE06, r²SCAN with 1/ε∞ of exact exchange (DD-r²SCAN), the middle-range hybrid HISS and plain r²SCAN. Each has its own band edges and its own curves, along the line between the two charges' minima. A small v is a vacancy. These missed their lab check: half of 16 in HSE06 were 0.12 to 2.3 eV where the measured activation energy is under 0.09, so a high one doesn't show that the real capture is slow."], "members": [{"member": "C_i", "note": "+1 is never the stable charge. HSE06's, DD-r²SCAN's, HISS's and r²SCAN's rest on an extended curve.", "DD-r²SCAN": 0.02, "HISS": 0.05}, {"member": "Ga_i", "note": "+2 is never the stable charge. HSE06's, DD-r²SCAN's and r²SCAN's rest on an extended curve.", "HSE06": 0.02, "DD-r²SCAN": 0.01, "HISS": 0.0, "r²SCAN": 0.04}]}, {"quantity": "the classical barrier to capturing a hole, in eV, where the level is in the gap and the curves give one under 2.5", "methods_and_checks": ["DFT, in supercells of 120 to 224 sites, with the screened hybrid HSE06, r²SCAN with 1/ε∞ of exact exchange (DD-r²SCAN), the middle-range hybrid HISS and plain r²SCAN. Each has its own band edges and its own curves, along the line between the two charges' minima. A small v is a vacancy. These missed their lab check: half of 16 in HSE06 were 0.12 to 2.3 eV where the measured activation energy is under 0.09, so a high one doesn't show that the real capture is slow."], "members": [{"member": "C_i", "note": "+1 is never the stable charge.", "HSE06": 1.0, "DD-r²SCAN": 1.54, "HISS": 1.47, "r²SCAN": 0.4}, {"member": "Ga_i", "note": "+2 is never the stable charge."}]}]}